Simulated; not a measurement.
{"formula": "Ac2H2TeSe", "space_group": "P-3m1", "property": "band gap", "method": {"name": "HSE06, without phonons or spin–orbit coupling, but for the values that name the coupling", "program": "dft", "known_error": "In our tests on 150 semiconductors to which it gave 1 to 4 eV, HSE06 missed the measured gap by 0.3 eV on average, and was up to about 1 eV too narrow in ionic ones."}, "notes": ["The change that spin–orbit coupling makes to the gap is from HSE06 made self-consistent with it.", "In our tests on 16 gaps under 4 eV, HSE06 with the coupling was 0.2 eV narrower than measured on average, and it can be 1 eV narrower in an ionic crystal."], "structure": {"cell": {"a": 4.36, "c": 8.689}, "sites": [["Ac", "2d", "1/3", "2/3", 0.2644], ["H", "2d", "1/3", "2/3", 0.7368], ["Te", "1a", 0, 0, 0], ["Se", "1b", 0, 0, 0.5]], "relaxed_in": "r²SCAN", "starting_structure": "a calculated one from the Alexandria database"}, "values": {"band_gap_eV": 2.9, "gap_type": "direct", "valence_top_at": "Γ", "conduction_bottom_at": "Γ", "least_direct_gap_eV": 2.9, "band_gap_with_spin_orbit_eV": 2.65, "least_direct_gap_with_spin_orbit_eV": 2.65}, "ground_state": {"method": "r²SCAN", "program": "dft", "energy_above_hull_meV_per_atom": 3, "band_gap_eV": 2.61, "band_gap_with_spin_orbit_eV": 2.39, "magnetic_order": "none"}, "run_times": {"this_property": ["HSE06 single point with band energies (6 atoms, 81 k-points, bands at 6 k-points): 39 s on 16 vCPUs (Intel Xeon).", "HSE06 single point (6 atoms, 36 k-points): 10 s on 16 vCPUs (Intel Xeon).", "HSE06+SOC single point (6 atoms, 36 k-points): 3.9 min on 16 vCPUs (Intel Xeon).", "Together these used 75 vCPU-minutes."]}}